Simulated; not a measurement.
{"formula": "Rh5AuZn6", "space_group": "Immm", "property": "Mössbauer parameters", "of": {"nucleus": "197Au"}, "method": {"name": "r²SCAN", "program": "dft", "known_error": "Those of linear gold(I) were 11 to 38% too small, and those of square-planar gold(III) up to 1.9 mm/s off, most of all where the measured one is near zero."}, "notes": ["Spin–orbit coupling is left out, which can move the gradients at and beside Au. In our tests it moved some heavy elements' by next to nothing, and Bi's in Bi₂Se₃ by over half."], "structure": {"cell": {"a": 4.239, "b": 6.048, "c": 12.716}, "sites": [["Rh", "2a", 0, 0, 0], ["Rh", "4i", 0, 0, 0.3389], ["Rh", "4j", 0.5, 0, 0.1686], ["Au", "2d", 0.5, 0, 0.5], ["Zn", "4h", 0, 0.2643, 0.5], ["Zn", "8l", 0, 0.2425, 0.1708]], "relaxed_in": "r²SCAN", "starting_structure": "a calculated one from the Alexandria database"}, "values": {"sites": {"Au": {"isomer_shift_mm_per_s": null, "quadrupole_splitting_mm_per_s": -0.52, "Vzz_1e21_V_per_m2": -4.58, "asymmetry": 0.67, "Vzz_axis": "along a"}}}, "ground_state": {"method": "r²SCAN", "program": "dft", "energy_above_hull_meV_per_atom": 0, "magnetic_order": "none"}, "notes_on_the_results": {"notes": ["The parameters are for atoms at rest. Velocities are for the γ ray of 77.3 keV. The splitting has the sign of eQVzz, for the ground level's tabulated quadrupole moment Q of +547 mb (Stone, IAEA, INDC(NDS)-0833, 2021).", "At Au the isomer shift comes out as +1.36 mm/s.", "By Löwdin's projections in the DFT code, Au's d orbitals hold 9.74 electrons, and dxy + dx²−y² − (dxz + dyz)/2 − dz² is 0.00, with z along the axis of Vzz. These counts move charge from anions to cations, so they compare only between sites with like neighbours, and to about 0.03 electron. A positive imbalance makes Vzz more positive, but uneven p orbitals, which aren't counted, often outweigh it.", "The isomer shift is against a source in Pt, from the density at the nucleus by a straight line that is fitted to the measured shifts of 12 sites. It misses those by nearly a fifth of their range, so the shift isn't given as a value."]}, "run_times": {"this_property": ["r²SCAN single point with electric field gradients (12 atoms, 1,125 k-points): 47 s on 4 vCPUs (Intel Xeon).", "r²SCAN single point with electric field gradients on a coarser k-mesh as a check (12 atoms, 540 k-points): 85 s on 4 vCPUs (Intel Xeon).", "r²SCAN single point (12 atoms, 540 k-points): 45 s on 4 vCPUs (AMD EPYC).", "Together these used 12 vCPU-minutes."]}}